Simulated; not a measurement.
{"formula": "K3Be2Cl8", "space_group": "R-3m", "property": "relaxed structure and formation energy", "method": {"name": "r²SCAN+rVV10", "program": "dft", "known_error": "On compounds with a large volume per atom in our tests, it missed measured formation enthalpies by 0.06 eV per atom and volumes by 1.7% on average. Its competing phases and elements may have used any of our builds. Put on one zero, their energies agreed within 0.13 meV per atom in nine of ten, but about one magnetic run in fifty ended in another state."}, "notes": ["A learned potential took the relaxation's first steps, and DFT finished it. No distortion of lower symmetry was looked for, except any that an order of spins or orbitals brings, so the crystal may be unstable against one.", "The hull is built from a list of measured and predicted phases of these elements, in the same method. Most of those were relaxed by a learned potential and then loosely by DFT, which in a few left the potential's cell as it was.", "The states at the Fermi level are averaged over about 0.1 eV.", "A label such as K1 counts that element's sites, in the structure's order.", "The formation energy is relative to bcc K, hcp Be and Cl₂ molecules.", "Our list of phases has no other structure of this formula, so none was compared.", "Without a U, r²SCAN+rVV10 can turn an insulating oxide or halide with moments into a metal.", "r²SCAN+rVV10 can give a metal moments that are too large, or that the real one lacks, and can choose the wrong order."], "caution": "Some of these results are doubtful; see the notes after them.", "values": {"formation_energy_eV_per_atom": -1.841, "energy_above_hull_meV_per_atom": 78, "cohesive_energy_eV_per_atom": 3.46, "band_gap_eV": 0.0, "states_at_fermi_level_per_eV_per_atom": 0.97, "unenhanced_sommerfeld_coefficient_mJ_per_K2_per_mol_of_atoms": 2.28, "density_g_per_cm3": 2.18, "volume_Å3_per_atom": 24.59, "magnetic_order": "ferromagnetic", "kind_of_order_is_decided_in_this_method": false, "net_moment_μB_per_formula_unit": 0.99, "dimensions_of_bonding": 3, "is_polar": false, "nearest_neighbours_Å": {"Be–Cl": 2.01, "K–Cl": 3.06}, "neighbours": {"K1": "12 Cl (6 at 3.23 and 6 at 3.83 Å)", "K2": "10 Cl (1 at 3.06, 3 at 3.27 and 6 at 3.37 Å)", "Be": "4 Cl at 2.01 Å [BeCl₄ tetrahedron]", "Cl1": "1 Be at 2.01 Å and 4 K (1 at 3.06 and 3 at 3.83 Å)", "Cl2": "1 Be at 2.01 Å and 4 K (1 at 3.23, 1 at 3.27 and 2 at 3.37 Å)"}, "lowest_mixture_of_other_formulas": [{"formula": "K2BeCl4", "space_group": "Pnma", "share_of_atoms": 0.808, "formation_energy_eV_per_atom": -2.112, "structure_is_from": "the Materials Project"}, {"formula": "BeCl2", "space_group": "I4_1/acd", "share_of_atoms": 0.115, "formation_energy_eV_per_atom": -1.707, "structure_is_from": "the Materials Project"}, {"formula": "Cl2", "space_group": "Cmce", "share_of_atoms": 0.077, "formation_energy_eV_per_atom": -0.207, "structure_is_from": "the Materials Project"}], "energy_above_that_mixture_meV_per_atom": 78}, "structure": {"cell": {"a": 6.632, "c": 25.176}, "sites": [["K", "3a", 0, 0, 0], ["K", "6c", 0, 0, 0.2067], ["Be", "6c", 0, 0, 0.4084], ["Cl", "6c", 0, 0, 0.3284], ["Cl", "18h", 0.1644, 0.8356, 0.5643]], "relaxed_in": "r²SCAN+rVV10", "before_relaxation": {"source": "a calculated one from the Alexandria database", "space_group": "R-3m", "cell": {"a": 6.83, "c": 26.074}, "sites": [["K", "3a", 0, 0, 0], ["K", "6c", 0, 0, 0.2088], ["Be", "6c", 0, 0, 0.4094], ["Cl", "6c", 0, 0, 0.3316], ["Cl", "18h", 0.1616, 0.8384, 0.5654]]}}, "notes_on_the_results": {"notes": ["The magnetic order is undecided, since the lowest states are too close to rank with confidence."]}, "run_times": {"relaxation_and_ground_state": ["The learned potential PET-MAD, first guess at the structure, which DFT may not use (13 atoms): 13 s on 4 vCPUs (AMD EPYC).", "r²SCAN+rVV10 single point, 2 runs (13 atoms): 8 s (108 k-points, light settings) and 11 s (36 k-points, spin-polarised) on 4 vCPUs.", "r²SCAN+rVV10 single point, 11 runs: from 5 s to 19 s (both of those: 13 atoms, 108 k-points, spin-polarised, light settings) on 16 vCPUs (Intel Xeon), summing to 2.1 min.", "r²SCAN+rVV10 relaxation (13 atoms, 196 k-points, spin-polarised, 6 steps): 26 s on 16 vCPUs (Intel Xeon).", "r²SCAN+rVV10 single point with band energies, 2 runs (13 atoms, 320 k-points, spin-polarised): 14 s (bands at 3 k-points) and 20 s (bands at 90 k-points) on 16 vCPUs (Intel Xeon).", "Together these used 52 vCPU-minutes."]}}